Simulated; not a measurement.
{"formula": "KErW2O8", "space_group": "C2/c", "property": "refractive index and optical absorption", "method": {"name": "r²SCAN by independent particles, moved to HSE06's gap, without excitons, local fields, phonons or spin–orbit coupling", "program": "our DFT code"}, "notes": ["If p, d or f levels of W form a band edge, spin–orbit coupling mixes them, which can brighten a weak or forbidden transition, though not one that parity forbids, and can shrink the spread between polarisations. The 4f electrons of Er are held in the core, so every transition from or to them is missing, and the real crystal can absorb light below these onsets.", "The onsets share the error of HSE06's gap. In our tests on 35 oxides of early transition metals to which it gave over 4 eV, HSE06's gap was always wider than the measured one, mostly an edge of absorption, by 1.0 eV on average.", "Coordinates of k are in the reciprocal axes of the conventional cell.", "The remaining notes are on the crystal's structure and ground state.", "Er is calculated as trivalent, with its 4f electrons held in the core, so their moment and levels are left out. Its PAW file is pslibrary's, regenerated with an added f projector that was set by agreement with VASP.", "The gap in r²SCAN is usually too narrow, but the 4f levels that are left out, above all Pr's and Tb's, can really lie inside a wide gap, and make the real one narrower still.", "The ground state's values with spin–orbit coupling are our DFT code's without it, plus the changes that VASP finds in r²SCAN, since our DFT code can't add it with our PAW files that hold 4f electrons in the core."], "caution": "Some of these results are doubtful; see the notes after them.", "values": {"refractive_index_at_long_wavelengths": 2.06, "electronic_permittivity": 4.24, "refractive_index_at_589_nm": 2.11, "refractive_index_at_589_nm_by_polarisation": {"at 65° from c": 2.07, "at 24° from a": 2.13, "along b": 2.13}, "birefringence_at_long_wavelengths": 0.049, "birefringence_at_589_nm": 0.052, "abbe_number": 31, "onset_of_direct_absorption_at_1_per_μm_eV": 5.28, "onset_above_band_gap_eV": 0.16, "onset_of_direct_absorption_at_10_per_μm_eV": 5.4, "direct_absorption_at_589_nm_per_μm": 0, "efficiency_of_an_ideal_solar_cell_0.5_μm_thick_by_direct_absorption_percent": 0.0}, "structure": {"cell": {"a": 10.614, "b": 10.287, "c": 7.516, "beta": 130.8}, "sites": [["K", "4e", 0, 0.2006, 0.25], ["Er", "4e", 0, 0.7722, 0.25], ["W", "8f", 0.1974, 0.5005, 0.7361], ["O", "8f", 0.0232, 0.391, 0.9692], ["O", "8f", 0.125, 0.0825, 0.6885], ["O", "8f", 0.1918, 0.4236, 0.4443], ["O", "8f", 0.2235, 0.1579, 0.1231]], "relaxed_in": "r²SCAN", "starting_structure": "a calculated one from the Materials Project"}, "ground_state": {"method": "r²SCAN", "program": "our DFT code", "energy_above_hull_meV_per_atom": 0, "magnetic_order_without_4f_moments": "none"}, "notes_on_the_results": {"notes": ["Every transition is moved up by 1.06 eV, which makes the least direct gap 5.15 eV, as in HSE06. The band gap in HSE06 is 5.12 eV, and without phonons nothing is absorbed between the two.", "The transition across r²SCAN's least direct gap, at a point near k = (0, 0.53, 0), is forbidden or nearly so: its Kane energy 2|p|²/m is under 0.01 eV. The first transition at that point whose mean Kane energy is 1 eV or more lies 1.02 eV higher.", "Some polarisation reaches 1 per μm at 5.27 eV, and at 5.37 eV all of them do, a spread of 0.10 eV. The first polarisation lies along b and the last at 11° from c, 90° apart.", "Up to 12 eV, the mean ε₂, smoothed, has peaks of 7.8 at 6.3 eV and 5.2 at 10.8 eV.", "Spin–orbit coupling, which is left out, narrows the least direct gap by an estimated 0.05 eV, and may move the onsets by as much."], "on_the_method": {"known_error": "We have no test with 4f electrons held in the core, and in our tests on 54 other crystals with direct gaps over 1.2 eV, it missed the refractive index measured below the gap by 3% on average."}}, "run_times": {"this_property": ["Our DFT code, HSE06 single point with band energies (24 atoms, 16 k-points, bands at 4 k-points): 89 s on 16 vCPUs (AMD EPYC).", "Our DFT code, r²SCAN single point with independent-particle optics, 2 runs (24 atoms, 60 k-points): 35 s (1 k-point for the optics, 71 empty bands) and 33 min (99 empty bands) on 4 vCPUs.", "Together these used 2.7 vCPU-hours."]}}